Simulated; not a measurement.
{"layers_of": "CoCp", "formula": "CoC5H5", "series": "Only the coverage changes.", "abbreviations": {"Cp": "cyclopentadienyl, C5H5"}, "face": "CoSi(100)", "about": "Part of a network of reactions for the thermal atomic layer deposition of CoSi on itself. The slab was cut from the crystal at rev-vdW-DF2's lattice (a = 4.419 Å), and is 7.5 Å thick, with its lowest 50% of atoms held and Co and Si outermost. In rev-vdW-DF2 it had the lowest surface energy, by only 1 to 3%, of 29 endings of 6 low-index faces that aren't polar, each in its smallest cell, at chemical potentials midway between those of the film's equilibria with its two neighbouring solids. In rev-vdW-DF2's tests of this slab with Cl, CO and an adatom, a finer k-mesh than the energies' moved an energy of adsorption by up to 0.008 eV (0.5%), a wider cell (where the site was the same) by 0.005 eV (0.3%), and more held layers by 0.01 eV (0.7%), where the percentages are of those energies' mean size. The clean slab has no moment in rev-vdW-DF2, but r²SCAN+rVV10 has a magnetic state that is 20 meV an atom lower, which isn't used.", "method": "Plane-wave PAW DFT in our DFT code. rev-vdW-DF2 made the structures and vibrations, from starts that learned potentials proposed, and r²SCAN+rVV10, optB88-vdW and RPBE are single points on those structures. optB88-vdW is close kin to rev-vdW-DF2, so their agreement shows little. RPBE has no dispersion, so it binds large fragments too weakly, to the slab and to each other. A star marks what is adsorbed. Energies are electronic, with no zero-point energy unless they say so. PET-MAD ran with D3 dispersion. The slab is Co64Si64, with its lowest 64 atoms held, in a cell of 1.56 nm² by 27.5 Å, with a dipole correction. Its k-mesh is 2×2 shifted for structures and 2×2 shifted for energies, which are extrapolated from a Gaussian smearing of 0.2 eV. Each energy had a search for lower electronic states. rev-vdW-DF2's also tested for a magnet, and the other methods have spin only where it found one. Each layer is the lowest that was found with every copy whole and touching the slab, and with no atom of the slab over about 1.8 Å from its site. It has to repeat with the cell, so an order that doesn't fit is missed. Copies may not come within bonding distance, of about 1.25 single bonds, except by metal, Si or B atoms, or as bare P. Nothing here tests a layer against breaking up, or against a compound of the film. The cell holds only a few copies, and some counts can't pack evenly in it. So where the binding jumps, and by how much, depends on the cell as well as on the ligand. ", "known_errors": ["Against 9 binding energies of H, O and small molecules on Ru, Rh and Ir, derived from measurements, the mean absolute error was 0.33 eV (29% of the mean size) in rev-vdW-DF2, 0.49 (43%) in r²SCAN+rVV10, 0.33 (29%) in optB88-vdW and 0.29 (25%) in RPBE. In rev-vdW-DF2, all of them were too strong. RPBE's error is mostly that of NH₃ and two alkanes, which it binds too weakly or not at all. In rev-vdW-DF2, 7 differences between them of over 0.2 eV (0.61 on average) were 25% off, and 100% had the right sign. So rev-vdW-DF2 missed our pass mark (0.2 eV and 25%, with differences under 50% off and 85% right in sign). Trends between faces are barely tested. No measured case had a halogen, a precursor or a large ligand, or was on Mo or a compound.", "Against the 7 densest layers seen in vacuum on Ru and Rh, the mean absolute error was 0.10 of a layer (17% of the mean size) in rev-vdW-DF2, 0.14 (23%) in r²SCAN+rVV10, 0.10 (17%) in optB88-vdW and 0.08 (14%) in RPBE. Ours end where one more molecule binds by under 30 kT, partly at assumed temperatures, and Cl's and Br's were 56% and 31% too dense in rev-vdW-DF2, though slow sticking may limit the measured ones. Against 2 measured falls of binding with coverage on Ru, the mean absolute error was 0.18 eV (41% of the mean size) in rev-vdW-DF2, 0.15 (34%) in r²SCAN+rVV10, 0.18 (40%) in optB88-vdW and 0.07 (16%) in RPBE. So rev-vdW-DF2 met our pass mark (20% in the layers, and 0.2 eV and 50% in the falls). No measured case was of a large ligand, or on Mo or a compound.", "For 42 random fragments and faces, a search twice as long from another seed differed by 0.010 eV a copy on average over 216 counts (4% of their mean change with coverage), and 0.24 at worst, where no atom of the slab had moved by over 0.8 Å. Where one had, it was 0.037 eV a copy on average over 69 counts (11% of their mean change with coverage), and 0.23 at worst.", "In 54 random cases with no spin in the narrower cells, VASP's r²SCAN+rVV10 gave the changes in a copy's mean energy with coverage within 0.011 eV of this program's on average (2.4% of their mean size), and 0.05 eV at worst."], "search": "At each count the learned potential PET-MAD began 64 to 96 relaxations, of ordered and random arrangements and of changes to the lowest. Another learned potential also ranked the lowest, with short anneals. DFT relaxed up to 5 of each count, and a lower one may exist.", "reaction": "Co(solid) + 5 CH4(g) → Co(Cp)* + 7.5 H2(g)", "how_to_read": "A further copy's energy is the mean for those added since the row before. Structures have z from the clean slab's highest atom, and leave out H. Distances between copies leave out H.", "clean_face_in_rev-vdW-DF2": {"sides_Å": [[12.5, 0.0], [0.0, 12.5]], "repeats_of_its_smallest_cell": 8, "work_function_eV": 4.79, "highest_atoms_Å": "Si 10.94 6.82 -2.17; Si 4.69 6.82 -2.17; Si 7.82 3.70 -2.17; Si 10.94 0.57 -2.17; Si 1.57 3.70 -2.17; Si 4.69 0.57 -2.17; Si 7.82 9.95 -2.17; Si 1.57 9.95 -2.17; Co 8.74 7.79 -2.16; Co 2.49 7.79 -2.16; Co 5.61 4.66 -2.16; Co 8.73 1.54 -2.16; Co 11.86 4.66 -2.16; Co 2.49 1.54 -2.16; Co 5.61 10.91 -2.16; Co 11.86 10.91 -2.16; Co 7.86 5.62 -0.86; Co 1.61 5.62 -0.86; Co 4.73 2.49 -0.86; Co 7.86 11.87 -0.86; Co 10.98 2.49 -0.86; Co 1.61 11.87 -0.86; Co 4.73 8.74 -0.86; Co 10.98 8.74 -0.86; Si 9.98 4.67 -0.64; Si 3.73 4.67 -0.64; Si 6.86 1.55 -0.64; Si 9.98 10.92 -0.64; Si 0.61 1.55 -0.64; Si 3.73 10.92 -0.64; Si 6.86 7.80 -0.64; Si 0.61 7.80 -0.64; Si 9.47 7.20 0.00; Si 3.22 7.20 0.00; Si 6.35 4.07 0.00; Si 9.47 0.95 0.00; Si 0.10 4.07 0.00; Si 3.22 0.95 0.00; Si 6.35 10.32 0.00; Si 0.10 10.32 0.00; Co 11.59 6.20 -0.07; Co 5.34 6.20 -0.06; Co 8.46 3.08 -0.06; Co 11.59 12.45 -0.06; Co 2.21 3.08 -0.06; Co 5.34 12.45 -0.06; Co 8.46 9.32 -0.06; Co 2.21 9.32 -0.06"}, "layers": [{"copies": 1, "per_nm²": 0.6, "each_further_copy_eV": {"rev-vdW-DF2": 4.27, "optB88-vdW": 4.28, "RPBE": 5.62, "range": "1.35 eV, 29% of their mean size (0.01 eV without RPBE)", "signs": "agree"}, "in_rev-vdW-DF2": {"copies_by_their_bonds": {"Co to 3 Co and 2 Si": 1}, "bonds_to_the_slab_Å": {"Co–Co": "2.60 to 2.75", "Co–Si": "2.21 to 2.22"}, "mean_bader_charge_e": -0.19, "work_function_eV": 4.42, "moment_of_the_cell_μB": 0.14, "largest_move_of_a_slab_atom_Å": 0.15, "structure_Å": "Co 3.14 5.40 1.20; C 1.83 5.22 2.82; C 2.53 3.98 2.62; C 3.93 4.24 2.73; C 4.10 5.64 3.00; C 2.80 6.24 3.07"}}, {"copies": 2, "per_nm²": 1.3, "each_further_copy_eV": {"rev-vdW-DF2": 4.28, "optB88-vdW": 4.29, "RPBE": 5.92, "range": "1.64 eV, 34% of their mean size (0.01 eV without RPBE)", "signs": "agree"}, "mean_of_all_copies_eV": {"rev-vdW-DF2": 4.28, "optB88-vdW": 4.29, "RPBE": 5.77}, "in_rev-vdW-DF2": {"copies_by_their_bonds": {"Co to 3 Co and 2 Si": 2}, "bonds_to_the_slab_Å": {"Co–Co": "2.61 to 2.73", "Co–Si": "2.21 to 2.22"}, "to_the_nearest_other_copy_Å": "4.07", "mean_bader_charge_e": -0.23, "work_function_eV": 4.22, "largest_move_of_a_slab_atom_Å": 0.16, "structure_Å": "Co 3.15 5.42 1.22; C 2.46 3.99 2.59; C 3.88 4.15 2.69; C 4.16 5.52 3.01; C 2.90 6.20 3.12; C 1.86 5.27 2.85; Co 3.14 11.67 1.22; C 2.49 10.21 2.56; C 1.82 11.46 2.82; C 2.80 12.44 3.12; C 4.09 11.81 3.03; C 3.89 10.44 2.70"}}, {"copies": 3, "per_nm²": 1.9, "each_further_copy_eV": {"rev-vdW-DF2": 4.32, "optB88-vdW": 4.3, "RPBE": 5.73, "range": "1.43 eV, 30% of their mean size (0.02 eV without RPBE)", "signs": "agree"}, "mean_of_all_copies_eV": {"rev-vdW-DF2": 4.29, "optB88-vdW": 4.29, "RPBE": 5.76}, "in_rev-vdW-DF2": {"copies_by_their_bonds": {"Co to 3 Co and 2 Si": 3}, "bonds_to_the_slab_Å": {"Co–Co": "2.60 to 2.76", "Co–Si": "2.21 to 2.23"}, "to_the_nearest_other_copy_Å": "4.04 to 4.06", "mean_bader_charge_e": -0.26, "work_function_eV": 4.08, "moment_of_the_cell_μB": 1.16, "largest_move_of_a_slab_atom_Å": 0.15, "structure_Å": "Co 6.24 2.28 1.21; C 5.69 0.80 2.60; C 4.90 1.99 2.79; C 5.77 3.07 3.08; C 7.11 2.58 3.04; C 7.06 1.17 2.76; Co 12.49 2.30 1.22; C 11.88 0.81 2.56; C 11.15 2.03 2.79; C 12.08 3.05 3.12; C 13.39 2.49 3.07; C 13.27 1.10 2.73; Co 12.51 8.54 1.22; C 11.19 8.32 2.81; C 12.19 9.28 3.14; C 13.47 8.63 3.04; C 13.25 7.27 2.68; C 11.84 7.07 2.53"}}, {"copies": 4, "per_nm²": 2.6, "each_further_copy_eV": {"rev-vdW-DF2": 4.33, "optB88-vdW": 4.31, "RPBE": 5.99, "range": "1.68 eV, 34% of their mean size (0.02 eV without RPBE)", "signs": "agree"}, "mean_of_all_copies_eV": {"rev-vdW-DF2": 4.3, "optB88-vdW": 4.3, "RPBE": 5.82}, "in_rev-vdW-DF2": {"copies_by_their_bonds": {"Co to 3 Co and 2 Si": 4}, "bonds_to_the_slab_Å": {"Co–Co": "2.62 to 2.74", "Co–Si": "2.21 to 2.23"}, "to_the_nearest_other_copy_Å": "4.03 to 4.04", "mean_bader_charge_e": -0.28, "work_function_eV": 4.0, "moment_of_the_cell_μB": 1.51, "largest_move_of_a_slab_atom_Å": 0.15, "structure_Å": "Co 12.49 2.29 1.22; C 11.86 0.78 2.52; C 11.13 1.99 2.77; C 12.05 3.01 3.13; C 13.37 2.45 3.08; C 13.25 1.07 2.71; Co 6.24 2.29 1.22; C 5.62 0.78 2.52; C 7.01 1.07 2.71; C 7.12 2.45 3.08; C 5.80 3.01 3.13; C 4.88 1.99 2.78; Co 6.24 8.54 1.22; C 5.79 9.25 3.13; C 4.88 8.22 2.77; C 5.63 7.02 2.51; C 7.01 7.32 2.71; C 7.12 8.70 3.08; Co 12.49 8.54 1.22; C 11.13 8.26 2.78; C 11.86 7.04 2.53; C 13.25 7.32 2.71; C 13.38 8.69 3.07; C 12.07 9.27 3.13"}}, {"copies": 5, "per_nm²": 3.2, "each_further_copy_eV": {"rev-vdW-DF2": 6.25, "optB88-vdW": 6.21, "RPBE": 8.75, "range": "2.54 eV, 36% of their mean size (0.04 eV without RPBE)", "signs": "agree"}, "mean_of_all_copies_eV": {"rev-vdW-DF2": 4.69, "optB88-vdW": 4.68, "RPBE": 6.4}, "in_rev-vdW-DF2": {"copies_by_their_bonds": {"Co to 2 Co and 2 Si": 3, "C to 1 Co; Co to 3 Co and 2 Si; H to 1 Co": 1, "Co to 1 Co and 2 Si": 1}, "bonds_to_the_slab_Å": {"Co–Co": "2.57 to 2.71", "Co–Si": "2.15 to 2.27", "C–Co": "2.20", "H–Co": "1.84"}, "to_the_nearest_other_copy_Å": "3.09 to 3.30", "mean_bader_charge_e": -0.29, "work_function_eV": 4.0, "moment_of_the_cell_μB": 0.24, "largest_move_of_a_slab_atom_Å": 0.24, "structure_Å": "Co 6.26 2.20 1.27; C 5.59 0.48 2.15; C 4.86 1.60 2.69; C 5.78 2.44 3.35; C 7.08 1.86 3.23; C 6.97 0.65 2.50; Co 1.30 0.68 1.31; C 1.38 1.21 3.32; C 1.95 -0.09 3.17; C 0.95 -0.94 2.63; C -0.26 -0.17 2.44; C 0.02 1.16 2.88; Co 6.28 8.77 1.27; C 7.44 8.50 2.93; C 6.37 7.56 2.94; C 5.15 8.31 2.93; C 5.45 9.69 2.97; C 6.87 9.82 2.96; Co 9.51 5.44 1.31; C 9.48 3.72 2.51; C 8.44 4.62 2.92; C 9.04 5.82 3.37; C 10.44 5.73 3.16; C 10.72 4.42 2.65; Co 2.88 5.52 1.32; C 1.67 4.43 2.64; C 1.25 5.79 2.58; C 2.32 6.61 3.02; C 3.43 5.75 3.33; C 3.02 4.41 3.11"}}, {"copies": 6, "per_nm²": 3.8, "each_further_copy_eV": {"rev-vdW-DF2": 6.25, "optB88-vdW": 6.3, "RPBE": 8.75, "range": "2.50 eV, 35% of their mean size (0.05 eV without RPBE)", "signs": "agree"}, "mean_of_all_copies_eV": {"rev-vdW-DF2": 4.95, "optB88-vdW": 4.95, "RPBE": 6.79}, "in_rev-vdW-DF2": {"copies_by_their_bonds": {"Co to 2 Co and 2 Si": 4, "C to 1 Co; Co to 3 Co and 2 Si; H to 1 Co": 2}, "bonds_to_the_slab_Å": {"Co–Co": "2.61 to 2.72", "Co–Si": "2.15 to 2.33", "C–Co": "2.16", "H–Co": "1.83"}, "to_the_nearest_other_copy_Å": "2.99 to 3.06", "mean_bader_charge_e": -0.31, "work_function_eV": 3.92, "moment_of_the_cell_μB": 0.63, "largest_move_of_a_slab_atom_Å": 0.22, "structure_Å": "Co 6.25 2.06 1.30; C 5.86 2.07 3.52; C 4.93 1.29 2.80; C 5.65 0.27 2.09; C 7.05 0.44 2.39; C 7.16 1.55 3.26; Co 12.50 2.06 1.30; C 13.30 0.44 2.39; C 11.90 0.27 2.09; C 11.18 1.29 2.80; C 12.11 2.07 3.52; C 13.41 1.55 3.26; Co 12.44 8.76 1.27; C 12.44 7.54 2.93; C 11.20 8.25 2.85; C 11.47 9.64 2.93; C 12.88 9.80 3.03; C 13.48 8.51 3.02; Co 6.19 8.76 1.27; C 6.20 7.54 2.93; C 4.95 8.25 2.85; C 5.22 9.64 2.94; C 6.64 9.80 3.03; C 7.24 8.51 3.02; Co 3.07 5.49 1.33; C 2.74 3.72 2.29; C 1.76 4.65 2.78; C 2.44 5.69 3.45; C 3.83 5.45 3.35; C 4.02 4.25 2.62; Co 9.32 5.49 1.33; C 8.98 3.72 2.28; C 8.01 4.65 2.78; C 8.68 5.69 3.45; C 10.08 5.45 3.35; C 10.27 4.25 2.62"}}, {"copies": 7, "per_nm²": 4.5, "each_further_copy_eV": {"rev-vdW-DF2": 7.54, "optB88-vdW": 7.31, "RPBE": 9.08, "range": "1.77 eV, 22% of their mean size (0.23 eV without RPBE)", "signs": "agree"}, "mean_of_all_copies_eV": {"rev-vdW-DF2": 5.32, "optB88-vdW": 5.29, "RPBE": 7.12}, "in_rev-vdW-DF2": {"copies_by_their_bonds": {"Co to 2 Co and 2 Si": 3, "Co to 3 Co and 2 Si": 2, "C to 1 Co; Co to 3 Co and 2 Si": 1, "C to 1 Co; Co to 2 Co and 2 Si": 1}, "bonds_to_the_slab_Å": {"Co–Co": "2.48 to 2.80", "Co–Si": "2.18 to 2.50", "C–Co": "2.17 to 2.30"}, "to_the_nearest_other_copy_Å": "2.53 to 3.15", "contacts_of_bonding_length_between_copies": {"Co–Co": 1}, "mean_bader_charge_e": -0.27, "work_function_eV": 4.32, "moment_of_the_cell_μB": 0.75, "largest_move_of_a_slab_atom_Å": 0.25, "structure_Å": "Co 6.21 2.15 1.26; C 5.41 0.48 2.12; C 4.80 1.66 2.69; C 5.81 2.37 3.39; C 7.03 1.66 3.25; C 6.80 0.50 2.48; Co 6.07 8.68 1.28; C 6.98 8.39 3.09; C 5.97 7.41 2.93; C 4.73 8.10 2.78; C 4.96 9.49 2.88; C 6.36 9.68 3.08; Co 2.99 5.42 1.14; C 2.59 4.18 2.72; C 1.58 4.54 3.67; C 2.16 5.40 4.62; C 3.50 5.61 4.27; C 3.79 4.88 3.08; Co 12.59 8.59 1.28; C 12.31 8.99 3.34; C 13.67 8.61 3.10; C 13.66 7.32 2.53; C 12.33 6.87 2.38; C 11.48 7.92 2.88; Co 9.41 5.40 1.34; C 9.00 3.61 2.21; C 8.06 4.59 2.71; C 8.79 5.56 3.44; C 10.16 5.20 3.40; C 10.30 4.01 2.63; Co 1.40 0.83 1.34; C 1.54 1.30 3.44; C 2.23 0.09 3.16; C 1.31 -0.80 2.57; C 0.03 -0.15 2.51; C 0.19 1.16 3.05; Co 10.46 9.97 1.34; C 9.49 10.76 3.00; C 9.65 12.17 3.32; C 9.90 12.32 4.66; C 9.84 11.01 5.27; C 9.56 10.08 4.30"}}, {"copies": 8, "per_nm²": 5.1, "each_further_copy_eV": {"rev-vdW-DF2": 10.0, "optB88-vdW": 9.88, "RPBE": 12.02, "range": "2.14 eV, 20% of their mean size (0.12 eV without RPBE)", "signs": "agree"}, "mean_of_all_copies_eV": {"rev-vdW-DF2": 5.91, "optB88-vdW": 5.86, "RPBE": 7.73}, "in_rev-vdW-DF2": {"copies_by_their_bonds": {"Co to 2 Co and 2 Si": 3, "Co to 2 Co and 1 Si": 1, "C to 1 Co; Co to 2 Co and 2 Si": 1, "C to 1 Co; Co to 1 Co and 2 Si; H to 1 Co": 1, "C to 1 Co; Co to 3 Co and 2 Si; H to 1 Co": 1, "C to 1 Co; Co to 3 Co and 2 Si": 1}, "bonds_to_the_slab_Å": {"Co–Co": "2.42 to 2.79", "Co–Si": "2.18 to 2.36", "C–Co": "2.21 to 2.28", "H–Co": "1.70 to 1.81"}, "to_the_nearest_other_copy_Å": "2.17 to 3.15", "contacts_of_bonding_length_between_copies": {"C–Co": 2, "Co–Co": 1}, "mean_bader_charge_e": -0.29, "work_function_eV": 4.28, "moment_of_the_cell_μB": 5.42, "largest_move_of_a_slab_atom_Å": 0.19, "structure_Å": "Co 6.84 11.45 1.72; C 5.26 12.06 2.89; C 6.28 13.08 2.90; C 7.46 12.52 3.50; C 7.16 11.18 3.86; C 5.81 10.91 3.52; Co 7.68 7.17 1.22; C 6.91 5.86 2.62; C 7.94 6.61 3.24; C 7.60 7.99 3.12; C 6.35 8.08 2.45; C 5.91 6.77 2.15; Co 1.42 0.49 1.33; C -0.29 0.12 2.40; C 0.59 -0.98 2.66; C 1.77 -0.51 3.27; C 1.62 0.89 3.44; C 0.38 1.29 2.88; Co 7.78 1.16 1.33; C 8.69 2.80 2.29; C 10.08 2.39 2.65; C 10.16 2.26 4.04; C 8.94 2.70 4.60; C 8.08 3.06 3.58; Co 1.41 7.14 1.17; C 1.15 7.57 4.02; C 0.84 8.25 2.82; C 2.09 8.73 2.25; C 3.13 8.31 3.17; C 2.54 7.63 4.24; Co 10.91 4.01 1.47; C 12.79 4.27 4.15; C 11.82 4.48 5.12; C 10.74 5.20 4.54; C 11.04 5.45 3.18; C 12.33 4.86 2.91; Co 4.48 3.99 1.32; C 2.73 3.49 2.18; C 3.77 2.61 2.66; C 4.67 3.37 3.45; C 4.25 4.72 3.41; C 3.07 4.80 2.62; Co 10.61 9.84 1.23; C 10.19 10.17 3.18; C 10.44 8.90 3.87; C 10.93 9.17 5.12; C 10.94 10.59 5.32; C 10.46 11.19 4.17"}}], "denser_layers": "With 9 copies PET-MAD's relaxations left no such layer: a copy rose out of contact with the slab (18 starts); two copies came within bonding distance (9 starts); a copy broke up (5 starts). DFT didn't try that count. Beyond 7 in the cell further copies bind over 3.5 eV more weakly than a lone one in rev-vdW-DF2, so those rows are forced packings. A real layer may saturate well before that.", "whether_the_methods_agree_on_further_copies": {"margin_eV": 0.05, "on_each_member's_sign": {"agree": 8, "disagree": 0}, "on_each_pair's_order": {"agree": 21, "disagree": 0, "too_close_to_tell": 7}}, "doubts": ["Some of these results are doubtful; see the notes after them."], "notes_on_the_results": {"doubts": ["The layer of 1 has a moment, but r²SCAN+rVV10 would make the whole slab a magnet. So that method ran without spin, and its energy includes rev-vdW-DF2's change with spin, of -0.00 eV.", "The layer of 2 had the program's warning on its electronic state: unconfirmed nonmagnetic state.", "The layer of 3 has a moment, but r²SCAN+rVV10 would make the whole slab a magnet. So that method ran without spin, and its energy includes rev-vdW-DF2's change with spin, of -0.02 eV.", "The layer of 4 has a moment, but r²SCAN+rVV10 would make the whole slab a magnet. So that method ran without spin, and its energy includes rev-vdW-DF2's change with spin, of -0.03 eV.", "The layer of 5 has a moment, but r²SCAN+rVV10 would make the whole slab a magnet. So that method ran without spin, and its energy includes rev-vdW-DF2's change with spin, of -0.01 eV.", "The layer of 6 has a moment, but r²SCAN+rVV10 would make the whole slab a magnet. So that method ran without spin, and its energy includes rev-vdW-DF2's change with spin, of -0.01 eV.", "The layer of 7 has a moment, but r²SCAN+rVV10 would make the whole slab a magnet. So that method ran without spin, and its energy includes rev-vdW-DF2's change with spin, of -0.25 eV.", "The layer of 7 had the program's warning on its electronic state: changed order.", "The layer of 8 has a moment, but r²SCAN+rVV10 would make the whole slab a magnet. So that method ran without spin, and its energy includes rev-vdW-DF2's change with spin, of -0.28 eV.", "The solid metal has r²SCAN+rVV10's own change with spin, which is larger than rev-vdW-DF2's. So no energy against it is given in that method where the surface takes rev-vdW-DF2's."]}, "run_times": ["a search for a fragment's layers with the learned potential PET-MAD (238 atoms): 8,385 s on 16 vCPUs (AMD EPYC).", "anneals by molecular dynamics, and relaxations with a learned potential, and not DFT, 8 runs (139 to 216 atoms): 118 to 151 s each on one shared H100.", "relaxations with a learned potential, and not DFT, 8 runs (139 to 216 atoms): 2 to 4 s each on one shared H100.", "rev-vdW-DF2 relaxation of a slab in our DFT code, 35 runs (128 to 216 atoms): 64 to 2,434 s each on 16 vCPUs (AMD EPYC).", "rev-vdW-DF2 single point on a slab in our DFT code, with a search for lower electronic states, 17 runs (128 to 216 atoms): 39 to 6,453 s each on 16 vCPUs (AMD EPYC).", "r²SCAN+rVV10 single point on a slab in our DFT code, with a search for lower electronic states, 9 runs (128 to 216 atoms): 226 to 570 s each on 16 vCPUs (AMD EPYC).", "optB88-vdW single point on a slab in our DFT code, with a search for lower electronic states, 9 runs (128 to 216 atoms): 64 to 1,990 s each on 16 vCPUs (AMD EPYC).", "RPBE single point on a slab in our DFT code, with a search for lower electronic states, 9 runs (128 to 216 atoms): 42 to 1,240 s each on 16 vCPUs (AMD EPYC, Intel Xeon)."]}